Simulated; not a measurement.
{"formula": "Rb2AgFeCl6", "space_group": "Fm-3m", "property": "orbital make-up of the electronic states", "method": {"name": "r²SCAN+U+rVV10 (U = 2.5 eV on Fe), with Löwdin's projections of the states", "program": "our DFT code", "known_error": "In our tests on eleven compounds of Cr to Ni, VASP's U, which acts on other orbitals than our DFT code's, gave the d states 1 to 9 points more of the valence edge, in one made the lowest empty state another band's, and moved the d states' centre up by up to 0.4 eV and the anion's p down by up to 0.6 in the five where those were compared, while another choice of orbitals often changes a share by 10 to 60% of itself."}, "notes": ["Our DFT code projects the states on free atoms' orbitals, made orthogonal by Löwdin's method, and our own script averages over energy, so counts and shares are approximate.", "A shell's centre is the mean energy of the middle 80% of its filled states, over all its element's atoms, and its marks are the means around their 10% and 90% points. Its count includes its share of the bonds, so a formally empty shell has one too.", "Energies are from the valence-band top, and states are counted down to −12 eV, or −17 for Rb 4p and Cl 3p. A shell may have gaps between its marks, so its centre is a mean and needn't be a level. Weight in a distant band can pull a mark far out, and the centre too.", "The U lowers the filled states of the shell that it acts on and raises the empty ones, so these figures depend on its size.", "The shares of the highest filled and the lowest empty state are means over any states that are degenerate with them. Those within 0.3 eV can differ, since a flatter band nearby can outweigh that state.", "The rest of the states lies in shells that aren't named, such as most elements' outer s, or in no orbital, as between the atoms. Most metals' empty p shells aren't projected on, so their neighbours' counts and shares take in part of that weight.", "These states are calculated without spin–orbit coupling, which would split Rb 4p.", "The remaining notes are on the crystal's structure and ground state.", "In our tests on five chlorides and bromides, the gap in r²SCAN with a U was up to 1.5 eV too narrow.", "r²SCAN+U+rVV10 can choose the wrong magnetic order, or give one to a crystal that really has none."], "caution": "The crystal's structure or ground state is in some doubt; see the notes after the results.", "structure": {"cell": {"a": 10.073}, "sites": [["Rb", "8c", 0.25, 0.25, 0.25], ["Ag", "4a", 0, 0, 0], ["Fe", "4b", 0.5, 0.5, 0.5], ["Cl", "24e", 0.2623, 0, 0]], "relaxed_in": "r²SCAN+U+rVV10 (U = 2.5 eV on Fe)", "starting_structure": "a calculated one from the Alexandria database"}, "values": {"filled_shells": {"Rb 4p": {"electrons_per_atom": 6.0, "centre_eV": -9.87, "lower_mark_eV": -9.9, "upper_mark_eV": -9.8}, "Ag 4d": {"electrons_per_atom": 9.8, "centre_eV": -2.48, "lower_mark_eV": -4.2, "upper_mark_eV": -1.0}, "Fe 3d": {"electrons_per_atom": 5.8, "centre_eV": -6.64, "lower_mark_eV": -7.2, "upper_mark_eV": -2.7}, "Cl 3p": {"electrons_per_atom": 5.6, "centre_eV": -2.73, "lower_mark_eV": -4.7, "upper_mark_eV": -1.4}}, "shares_within_0.3_eV_of_the_valence_band_top_percent": {"Cl 3p": 59, "Ag 4d": 35, "Fe 3d": 5, "the rest": 1}, "shares_within_0.3_eV_of_the_conduction_band_bottom_percent": {"Fe 3d": 64, "Cl 3p": 26, "Ag 4d": 3, "the rest": 7}, "shares_of_the_highest_filled_state_percent": {"Cl 3p": 61, "Ag 4d": 33, "Fe 3d": 5, "the rest": 1}, "shares_of_the_lowest_empty_state_percent": {"Fe 3d": 59, "Cl 3p": 22, "Ag 4d": 5, "the rest": 14}}, "ground_state": {"method": "r²SCAN+U+rVV10", "program": "our DFT code", "energy_above_hull_meV_per_atom": 0, "magnetic_order": "antiferromagnetic"}, "notes_on_the_results": {"notes": ["The highest energy at which Rb 4p holds most of the states is −9.82 eV, and the next band begins 2.50 eV above that.", "The remaining notes are on the crystal's structure and ground state.", "In its magnetic order, a distortion strains the crystal by up to 0.5% and shifts atoms by up to 0.01 Å, which is averaged out in the structure that is given."]}, "run_times": {"this_property": ["Our DFT code, r²SCAN+U+rVV10 single point with density of states (20 atoms, 48 k-points, 384-point k-mesh for the density of states, spin-polarised): 65 s on 16 vCPUs (Intel Xeon)."]}}